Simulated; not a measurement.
{"formula": "Cs3Fe2F9", "space_group": "P6_3/mmc", "property": "orbital make-up of the electronic states", "method": {"name": "r²SCAN+U (U = 2.5 eV on Fe), with Löwdin's projections of the states", "program": "our DFT code", "known_error": "In our tests on eleven compounds of Cr to Ni, VASP's U, which acts on other orbitals than our DFT code's, gave the d states 1 to 9 points more of the valence edge, in one made the lowest empty state another band's, and moved the d states' centre up by up to 0.4 eV and the anion's p down by up to 0.6 in the five where those were compared, while another choice of orbitals often changes a share by 10 to 60% of itself."}, "notes": ["Our DFT code projects the states on free atoms' orbitals, made orthogonal by Löwdin's method, and our own script averages over energy, so counts and shares are approximate.", "A shell's centre is the mean energy of the middle 80% of its filled states, over all its element's atoms, and its marks are the means around their 10% and 90% points. Its count includes its share of the bonds, so a formally empty shell has one too.", "What a shell has below the lowest energy that is counted, as in the 2s bands of N, O and F, is left out, so its count can be short.", "Energies are from the valence-band top, and states are counted down to −12 eV, or −17 for Cs 5p. A shell may have gaps between its marks, so its centre is a mean and needn't be a level. Weight in a distant band can pull a mark far out, and the centre too.", "The U lowers the filled states of the shell that it acts on and raises the empty ones, so these figures depend on its size.", "The shares of the highest filled and the lowest empty state are means over any states that are degenerate with them. Those within 0.3 eV can differ, since a flatter band nearby can outweigh that state.", "The rest of the states lies in shells that aren't named, such as most elements' outer s, or in no orbital, as between the atoms. Most metals' empty p shells aren't projected on, so their neighbours' counts and shares take in part of that weight.", "The empty d shell of Cs isn't projected on, so the other atoms' shares take in part of that weight.", "These states are calculated without spin–orbit coupling, which would split Cs 5p.", "The remaining notes are on the crystal's structure and ground state.", "In our tests on five chlorides and bromides, the gap in r²SCAN with a U was up to 1.5 eV too narrow. We have tested no fluoride, whose gap may be several eV too narrow.", "r²SCAN+U can choose the wrong magnetic order, or give one to a crystal that really has none."], "caution": "The crystal's structure or ground state is in some doubt; see the notes after the results.", "structure": {"cell": {"a": 6.341, "c": 14.754}, "sites": [["Cs", "2c", "1/3", "2/3", 0.25], ["Cs", "4f", "1/3", "2/3", 0.5688], ["Fe", "4e", 0, 0, 0.1513], ["F", "6h", 0.867, 0.734, 0.25], ["F", "12k", 0.151, 0.302, 0.093]], "relaxed_in": "r²SCAN+U (U = 2.5 eV on Fe)", "starting_structure": "a measured one from the Crystallography Open Database"}, "values": {"filled_shells": {"Cs 5p": {"electrons_per_atom": 6.0, "centre_eV": -4.74, "lower_mark_eV": -5.2, "upper_mark_eV": -3.4}, "Fe 3d": {"electrons_per_atom": 5.5, "centre_eV": -4.78, "lower_mark_eV": -6.0, "upper_mark_eV": -0.9}, "F 2p": {"electrons_per_atom": 5.7, "centre_eV": -1.83, "lower_mark_eV": -3.9, "upper_mark_eV": -0.7}}, "shares_within_0.3_eV_of_the_valence_band_top_percent": {"F 2p": 74, "Fe 3d": 24, "the rest": 2}, "shares_within_0.3_eV_of_the_conduction_band_bottom_percent": {"Fe 3d": 90, "F 2p": 9, "the rest": 1}, "shares_of_the_highest_filled_state_percent": {"F 2p": 73, "Fe 3d": 25, "the rest": 2}, "shares_of_the_lowest_empty_state_percent": {"Fe 3d": 87, "F 2p": 11, "the rest": 1}}, "ground_state": {"method": "r²SCAN+U", "program": "our DFT code", "energy_above_hull_meV_per_atom": 0, "magnetic_order": "antiferromagnetic", "kind_of_order_is_decided_in_this_method": false}, "notes_on_the_results": {"notes": ["The highest energy at which Cs 5p holds most of the states is −4.39 eV, and the next band begins 0.45 eV above that.", "The remaining notes are on the crystal's structure and ground state.", "The magnetic order is undecided, since the lowest states are too close to rank with confidence."]}, "run_times": {"this_property": ["Our DFT code, r²SCAN+U single point with density of states (28 atoms, 75 k-points, 400-point k-mesh for the density of states, spin-polarised): 2.1 min on 16 vCPUs (AMD EPYC)."]}}